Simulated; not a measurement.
{"formula": "NaVTeO5", "space_group": "P2_1/c", "property": "band gap under pressure", "method": {"name": "r²SCAN, from cells of slightly less and more volume with the shape and atoms relaxed, at 0 K", "program": "dft", "known_error": "In our tests of r²SCAN on nine mostly stiff crystals without moments, the gap's dE/d ln V was on average 1.0 eV from the measured one and its dE/dP 7 meV per GPa, though a soft crystal's error per GPa can be many times that."}, "notes": ["The slopes leave out spin–orbit coupling, which can change them.", "The remaining notes are on the crystal's structure and ground state.", "In a chromate or an alkali metal's vanadate, the gap in r²SCAN can be too wide, as four were by 15 to 23% in our tests."], "values": {"gap_slope_with_pressure_meV_per_GPa": -32.8, "gap_slope_with_log_volume_eV": 1.14, "least_direct_gap_slope_with_log_volume_eV": 1.07, "hydrostatic_bulk_modulus_GPa": 34.9}, "structure": {"cell": {"a": 5.823, "b": 11.458, "c": 6.817, "beta": 103.19}, "sites": [["Na", "4e", 0.1758, 0.2143, 0.1804], ["V", "4e", 0.3289, 0.6228, 0.5878], ["Te", "4e", 0.2409, 0.5617, 0.0956], ["O", "4e", 0.124, 0.0913, 0.5198], ["O", "4e", 0.1405, 0.71, 0.6661], ["O", "4e", 0.1653, 0.5561, 0.3561], ["O", "4e", 0.4362, 0.5154, 0.7735], ["O", "4e", 0.4527, 0.2004, 0.9579]], "relaxed_in": "r²SCAN", "starting_structure": "a measured one from the Crystallography Open Database"}, "ground_state": {"method": "r²SCAN", "program": "dft", "energy_above_hull_meV_per_atom": 0, "band_gap_eV": 3.31, "band_gap_with_spin_orbit_eV": 3.31, "magnetic_order": "none"}, "notes_on_the_results": {"notes": ["With 2% less and more volume (steps of 0.02 in ln V), and the shape and atoms relaxed, the pressure changes by +0.76 and −0.64 GPa, which is a bulk modulus of 34.9 GPa. Each 1% of volume changes a by 0.23%, b by 0.60% and c by 0.22%, and the angles too.", "The r²SCAN gap changes by −24 meV when squeezed and by +22 meV when stretched, so dE/d ln V is 1.14 eV and dE/dP is −32.8 meV per GPa.", "The least direct gap changes by −23 meV when squeezed and by +20 meV when stretched, so its dE/d ln V is 1.07 eV and its dE/dP is −30.6 meV per GPa."]}, "run_times": {"this_property": ["r²SCAN relaxation in a fixed cell, 7 runs (32 atoms, 108 k-points): from 38 s (4 steps) to 72 s (7 steps) on 16 vCPUs, summing to 6.1 min.", "r²SCAN single point with band energies, 3 runs (32 atoms, 24 k-points): from 9 s to 13 s (both of those: bands at 34 k-points) on 16 vCPUs (AMD EPYC), summing to 33 s.", "Together these used 1.8 vCPU-hours."]}}